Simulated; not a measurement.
{"formula": "Na2Ni(PO4)F", "space_group": "P2_1/c", "property": "orbital make-up of the electronic states", "method": {"name": "r²SCAN+U (U = 2.4 eV on Ni), with Löwdin's projections of the states", "program": "our DFT code", "known_error": "In our tests on eleven compounds of Cr to Ni, VASP's U, which acts on other orbitals than our DFT code's, gave the d states 1 to 9 points more of the valence edge, in one made the lowest empty state another band's, and moved the d states' centre up by up to 0.4 eV and the anion's p down by up to 0.6 in the five where those were compared, while another choice of orbitals often changes a share by 10 to 60% of itself."}, "notes": ["Our DFT code projects the states on free atoms' orbitals, made orthogonal by Löwdin's method, and our own script averages over energy, so counts and shares are approximate.", "A shell's centre is the mean energy of the middle 80% of its filled states, over all its element's atoms, and its marks are the means around their 10% and 90% points. Its count includes its share of the bonds, so a formally empty shell has one too.", "What a shell has below the lowest energy that is counted, as in the 2s bands of N, O and F, is left out, so its count can be short.", "Energies are from the valence-band top, and states are counted down to −12 eV. A shell may have gaps between its marks, so its centre is a mean and needn't be a level. Weight in a distant band can pull a mark far out, and the centre too.", "The U lowers the filled states of the shell that it acts on and raises the empty ones, so these figures depend on its size.", "The shares of the highest filled and the lowest empty state are means over any states that are degenerate with them. Those within 0.3 eV can differ, since a flatter band nearby can outweigh that state.", "The rest of the states lies in shells that aren't named, such as most elements' outer s, or in no orbital, as between the atoms. Most metals' empty p shells aren't projected on, so their neighbours' counts and shares take in part of that weight.", "The remaining notes are on the crystal's structure and ground state.", "In our tests on oxides of divalent Mn or Ni, the gap in r²SCAN with a U was mostly too narrow, by up to 1.8 eV.", "r²SCAN+U can choose the wrong magnetic order, or give one to a crystal that really has none."], "caution": "The crystal's structure or ground state is in some doubt; see the notes after the results.", "structure": {"cell": {"a": 13.445, "b": 5.18, "c": 13.702, "beta": 120.53}, "sites": [["Na", "4e", 0.0818, 0.2282, 0.4129], ["Na", "4e", 0.1709, 0.737, 0.0806], ["Na", "4e", 0.3294, 0.2378, 0.6606], ["Na", "4e", 0.418, 0.74, 0.5811], ["Ni", "4e", 0.1769, 0.7141, 0.352], ["Ni", "4e", 0.3228, 0.2218, 0.9252], ["P", "4e", 0.0881, 0.1996, 0.177], ["P", "4e", 0.4116, 0.7066, 0.8383], ["O", "4e", 0.0418, 0.7368, 0.879], ["O", "4e", 0.1071, 0.5952, 0.7006], ["O", "4e", 0.132, 0.2141, 0.5993], ["O", "4e", 0.1533, 0.1588, 0.7929], ["O", "4e", 0.3454, 0.6491, 0.3875], ["O", "4e", 0.3678, 0.7122, 0.2162], ["O", "4e", 0.3935, 0.0881, 0.3449], ["O", "4e", 0.4587, 0.2288, 0.0886], ["F", "4e", 0.2477, 0.0046, 1], ["F", "4e", 0.2526, 0.5055, 0.9717]], "relaxed_in": "r²SCAN+U (U = 2.4 eV on Ni)", "starting_structure": "a measured one from the Crystallography Open Database"}, "values": {"filled_shells": {"Ni 3d": {"electrons_per_atom": 8.2, "centre_eV": -2.37, "lower_mark_eV": -5.2, "upper_mark_eV": -0.8}, "P 3p": {"electrons_per_atom": 1.1, "centre_eV": -4.98, "lower_mark_eV": -6.2, "upper_mark_eV": -2.6}, "O 2p": {"electrons_per_atom": 5.1, "centre_eV": -2.78, "lower_mark_eV": -6.3, "upper_mark_eV": -0.5}, "F 2p": {"electrons_per_atom": 5.8, "centre_eV": -3.55, "lower_mark_eV": -5.3, "upper_mark_eV": -1.8}}, "shares_within_0.3_eV_of_the_valence_band_top_percent": {"O 2p": 79, "Ni 3d": 16, "F 2p": 3, "the rest": 1}, "shares_within_0.3_eV_of_the_conduction_band_bottom_percent": {"Ni 3d": 87, "O 2p": 6, "F 2p": 3, "P 3p": 1, "the rest": 3}, "shares_of_the_highest_filled_state_percent": {"O 2p": 81, "Ni 3d": 15, "F 2p": 3, "the rest": 1}, "shares_of_the_lowest_empty_state_percent": {"Ni 3d": 88, "O 2p": 4, "F 2p": 4, "P 3p": 1, "the rest": 3}, "other_spins_edge_below_the_valence_band_top_eV": 0.24, "other_spins_edge_above_the_conduction_band_bottom_eV": 0.73, "top_and_bottom_have_opposite_spins": true}, "ground_state": {"method": "r²SCAN+U", "program": "our DFT code", "energy_above_hull_meV_per_atom": 0, "magnetic_order": "ferromagnetic", "kind_of_order_is_decided_in_this_method": false}, "notes_on_the_results": {"notes": ["The remaining notes are on the crystal's structure and ground state.", "The magnetic order is undecided, since the lowest states are too close to rank with confidence.", "The gap depends on the order: in r²SCAN+U and on the same k-points, another state, with opposed spins and no net moment, has a gap that is 0.09 eV wider."]}, "run_times": {"this_property": ["Our DFT code, r²SCAN+U single point with density of states (72 atoms, 45 k-points, 275-point k-mesh for the density of states, spin-polarised): 11 min on 16 vCPUs (AMD EPYC)."]}}